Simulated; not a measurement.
{"formula": "NaLa2PaSe6", "space_group": "R3", "property": "relaxed structure and formation energy", "method": {"name": "r²SCAN+rVV10", "program": "dft", "known_error": "On compounds of Pa to Cm in our tests, with or without rVV10, it missed over 50 measured formation enthalpies by 0.07 to 0.08 eV per atom and 147 volumes by 2.2% on average. Its competing phases and elements may have used any of our builds. Put on one zero, their energies agreed within 0.13 meV per atom in nine of ten, but about one magnetic run in fifty ended in another state."}, "notes": ["A learned potential took the relaxation's first steps, and DFT finished it. No distortion of lower symmetry was looked for, except any that an order of spins or orbitals brings, so the crystal may be unstable against one.", "The values with spin–orbit coupling rest on a further run, with no atom moved. All the others leave it out. With Pa to Cm we haven't tested the coupling's effect on the formation energy against measurement, and it can differ much between functionals and between programs.", "The hull is built from a list of measured and predicted phases of these elements, in the same method. Most of those were relaxed by a learned potential and then loosely by DFT, which in a few left the potential's cell as it was.", "In our tests the cohesive energies of Th to Cm missed by up to 1 eV per atom.", "A label such as La1 counts that element's sites, in the structure's order.", "The formation energy is relative to bcc Na, double hcp La, tetragonal Pa and trigonal Se.", "Our list of phases has no other structure of this formula, so none was compared.", "Few compounds of Pa have been made, so a missing competing phase is likelier than usual.", "Protactinium has no stable isotope, so this crystal is radioactive.", "The gap in r²SCAN+rVV10 is typically 20 to 30% too narrow, by our tests.", "With spin–orbit coupling a gap in r²SCAN+rVV10 is usually too narrow, so it needn't be nearer the real one than the gap without."], "values": {"formation_energy_eV_per_atom": -1.869, "energy_above_hull_meV_per_atom": 84, "cohesive_energy_eV_per_atom": 5.14, "band_gap_eV": 1.99, "gap_is_direct": false, "least_direct_gap_eV": 2.02, "density_g_per_cm3": 5.42, "volume_Å3_per_atom": 30.79, "magnetic_order": "none", "formation_energy_with_spin_orbit_eV_per_atom": -1.878, "band_gap_with_spin_orbit_eV": 1.82, "least_direct_gap_with_spin_orbit_eV": 1.85, "dimensions_of_bonding": 3, "is_polar": true, "nearest_neighbours_Å": {"Pa–Se": 2.77, "Na–Se": 2.9, "La–Se": 2.96}, "neighbours": {"Na": "6 Se (3 at 2.90 and 3 at 3.05 Å) [NaSe₆ octahedron, angles 82 to 104°]", "La1": "6 Se (3 at 2.96 and 3 at 3.05 Å) [LaSe₆ octahedron, angles 79 to 104°]", "La2": "6 Se (3 at 2.99 and 3 at 3.07 Å) [LaSe₆ octahedron, angles 74 to 109°]", "Pa": "6 Se at 2.77 Å [PaSe₆ octahedron, angles 84 to 95°]", "Se1": "1 Pa at 2.77 Å, 2 La at 2.99 and 3.05 Å and 1 Na at 3.05 Å", "Se2": "1 Pa at 2.77 Å, 1 Na at 2.90 Å and 2 La at 2.96 and 3.07 Å"}, "shortest_distances_of_other_pairs_Å": {"La–Pa": 3.96, "Na–La": 3.99}, "lowest_mixture_of_other_formulas": [{"formula": "La2PaSe5", "space_group": "Pnma", "share_of_atoms": 0.533, "formation_energy_eV_per_atom": -2.133, "structure_is_by_analogy": true}, {"formula": "Na3PaSe4", "space_group": "P2/c", "share_of_atoms": 0.267, "formation_energy_eV_per_atom": -1.528, "structure_is_by_analogy": true}, {"formula": "LaSe2", "space_group": "P2_1/c", "share_of_atoms": 0.2, "formation_energy_eV_per_atom": -2.043, "structure_is_from": "the Materials Project"}], "energy_above_that_mixture_meV_per_atom": 84}, "structure": {"cell": {"a": 7.436, "c": 19.291}, "sites": [["Na", "3a", 0, 0, 0], ["La", "3a", 0, 0, 0.2068], ["La", "3a", 0, 0, 0.7178], ["Pa", "3a", 0, 0, 0.5125], ["Se", "9b", 0.0035, 0.3802, 0.7703], ["Se", "9b", 0.042, 0.6604, 0.2703]], "relaxed_in": "r²SCAN+rVV10", "before_relaxation": {"source": "a calculated one from the Alexandria database", "space_group": "R3", "cell": {"a": 7.494, "c": 19.721}, "sites": [["Na", "3a", 0, 0, 0], ["La", "3a", 0, 0, 0.2049], ["La", "3a", 0, 0, 0.716], ["Pa", "3a", 0, 0, 0.5144], ["Se", "9b", 0.0014, 0.3736, 0.7734], ["Se", "9b", 0.0491, 0.6703, 0.2714]]}}, "notes_on_the_results": {"notes": ["Through its 6 Se, Na shares a face with 1 La, edges with 3 La, and corners with 3 La and 6 Pa. Through its 6 Se, La1 shares a face with 1 Na, edges with 3 Pa, and corners with 3 Na and 6 La (La–Se–La 120 to 131°). Through its 6 Se, La2 shares a face with 1 Pa, edges with 3 Na, and corners with 6 La (La–Se–La 120 to 131°) and 3 Pa. Through its 6 Se, Pa shares a face with 1 La, edges with 3 La, and corners with 6 Na and 3 La.", "No moments survive from a start with parallel spins.", "The band gap is indirect, from the zone-boundary point k = (0, 0.5, 1) to the zone-boundary point k = (0.5, 0, 0.5). The least direct gap lies at the zone-boundary point k = (0.5, 0, 0.5). Here k is in the reciprocal axes of the conventional cell."]}, "run_times": {"relaxation_and_ground_state": ["The learned potential PET-MAD, first guess at the structure, which DFT may not use (10 atoms): 14 s on 4 vCPUs (AMD EPYC).", "r²SCAN+rVV10 single point, 3 runs (10 atoms): from 17 s (25 k-points) to 33 s (5×5×5 k-mesh) on 4 vCPUs (Intel Xeon), summing to 79 s.", "r²SCAN+rVV10 relaxation (10 atoms, 3×3×3 k-mesh, 6 steps): 41 s on 4 vCPUs (Intel Xeon).", "r²SCAN+rVV10 single point with band energies, 2 runs (10 atoms, 3×3×3 k-mesh): 35 s (bands at 42 k-points) and 39 s (bands at 29 k-points) on 4 vCPUs (Intel Xeon).", "r²SCAN+rVV10+SOC single point with band energies, 2 runs (10 atoms, 25 k-points): 18 s (bands at 11 k-points) and 20 s (with a search for the band edges over many further k-points) on 16 vCPUs (Intel Xeon).", "Together these used 24 vCPU-minutes."]}}